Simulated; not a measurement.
{"formula": "Y4Mg3Pt", "space_group": "P4/mmm", "property": "orbital make-up of the electronic states", "method": {"name": "r²SCAN, with Löwdin's projections of the states", "program": "our DFT code", "known_error": "In our tests on 61 crystals, our DFT code and VASP agreed within 0.05 eV on a centre and 1 point on a share nine times in ten, but another choice of orbitals often changes a share by 10 to 60% of itself, and typically moves a centre by 0.1 eV, or by 0.3 for an early metal's d and 0.7 for a metal's p."}, "notes": ["Our DFT code projects the states on free atoms' orbitals, made orthogonal by Löwdin's method, and our own script averages over energy, so counts and shares are approximate.", "A shell's centre is the mean energy of the middle 80% of its filled states, over all its element's atoms, and its marks are the means around their 10% and 90% points. Its count includes its share of the bonds, so a formally empty shell has one too.", "Energies are from the Fermi level, and states are counted down to −12 eV, or −17 for Y 4d. A shell may have gaps between its marks, so its centre is a mean and needn't be a level. Weight in a distant band can pull a mark far out, and the centre too.", "Densities of states are of both spins, and are converged to about 5%, except beside narrow peaks and in dips. Those at the Fermi level are averaged over about 0.1 eV, so beside a steep edge they take in its tail.", "The rest of the states lies in shells that aren't named, such as most elements' outer s, or in no orbital, as between the atoms. Most metals' empty p shells aren't projected on, so their neighbours' counts and shares take in part of that weight.", "The d shell of Y is wide enough to take in part of the neighbours' states, so its weight in the filled states and at the Fermi level can be too high.", "These states are calculated without spin–orbit coupling, which would split Pt 5d."], "caution": "The crystal's structure or ground state is in some doubt; see the notes after the results.", "structure": {"cell": {"a": 3.661, "c": 15.349}, "sites": [["Y", "2g", 0, 0, 0.1315], ["Y", "2g", 0, 0, 0.3954], ["Mg", "1c", 0.5, 0.5, 0], ["Mg", "2h", 0.5, 0.5, 0.26], ["Pt", "1d", 0.5, 0.5, 0.5]], "relaxed_in": "r²SCAN", "starting_structure": "a calculated one from the Alexandria database"}, "values": {"filled_shells": {"Y 4d": {"electrons_per_atom": 2.4, "centre_eV": -1.45, "lower_mark_eV": -3.7, "upper_mark_eV": -0.2}, "Pt 5d": {"electrons_per_atom": 9.0, "centre_eV": -3.41, "lower_mark_eV": -4.1, "upper_mark_eV": -2.3}}, "states_at_the_fermi_level_per_eV_per_atom": 0.69, "mean_states_per_eV_per_atom_in_ranges_from_the_fermi_level": {"−1.5 to 0 eV": 0.73, "−0.3 to 0 eV": 0.87, "0 to 0.3 eV": 0.59, "0 to 1.5 eV": 0.77}, "shares_at_the_fermi_level_percent": {"Y 4d": 68, "Pt 5d": 3, "the rest": 29}, "states_at_the_fermi_level_per_eV_per_atom_of_its_element": {"Y 4d": 0.93, "Pt 5d": 0.16}}, "ground_state": {"method": "r²SCAN", "program": "our DFT code", "energy_above_hull_meV_per_atom": 41, "magnetic_order": "antiferromagnetic", "kind_of_order_is_decided_in_this_method": false}, "notes_on_the_results": {"notes": ["Within 1.5 eV of the Fermi level the density of states, per eV and atom and averaged over about 0.1 eV, is highest (1.14) at +1.15 eV. Within 1.5 eV of the Fermi level it is lowest (0.37) at the lower end of that range.", "The remaining notes are on the crystal's structure and ground state.", "The magnetic order is undecided, since the lowest states are too close to rank with confidence. DFT often gives a metal weak moments that the real one lacks, so this one's may not be real."]}, "run_times": {"this_property": ["Our DFT code, r²SCAN single point with density of states (16 atoms, 300 k-points, 972-point k-mesh for the density of states, spin-polarised): 2.0 min on 16 vCPUs (AMD EPYC)."]}}